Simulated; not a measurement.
{"formula": "K3CrRh2Se6", "space_group": "C2/m", "property": "electric field gradients and quadrupole couplings", "method": {"name": "r²SCAN", "program": "dft", "known_error": "In our tests on 74 crystals, none a known magnet or with a U, 83 quadrupole couplings lay typically 10% from the measured ones, but small ones can be far off, and in four salts with nearly degenerate d orbitals Fe's Mössbauer splittings were mostly 1.6 to 3 times too large."}, "notes": ["The gradients are for atoms at rest. Vzz is the tensor's principal value of largest size. A coupling is the size of eQVzz/h, for the isotope's tabulated quadrupole moment Q (Stone, IAEA, INDC(NDS)-0833, 2021). A site's number counts its element's sites in the structure's order.", "The gradients are those of the magnetic state, whose order, uneven filling of the orbitals or slight distortion can give a site a gradient or an asymmetry that the structure's symmetry forbids. Where it makes a site's atoms differ, the largest is given. An NQR line leaves out the hyperfine field of that order, which would split it.", "The remaining notes are on the crystal's structure and ground state.", "r²SCAN can choose the wrong magnetic order, or give one to a crystal that really has none."], "caution": "The crystal's structure or ground state is in some doubt; see the notes after the results.", "values": {"sites": {"K1": {"Vzz_1e21_V_per_m2": -2.39, "asymmetry": 0.04, "Vzz_axis": "at 37° to its shortest bond (to Se)", "isotope": "39K", "quadrupole_coupling_size_MHz": 3.48, "highest_NQR_line_MHz": 1.74}, "K2": {"Vzz_1e21_V_per_m2": -2.36, "asymmetry": 0.04, "Vzz_axis": "at 41° to its shortest bond (to Se)", "isotope": "39K", "quadrupole_coupling_size_MHz": 3.44, "highest_NQR_line_MHz": 1.72}, "Cr": {"Vzz_1e21_V_per_m2": 1.71, "asymmetry": 0.0, "isotope": "53Cr", "quadrupole_coupling_size_MHz": 6.22, "highest_NQR_line_MHz": 3.11}, "Rh": {"Vzz_1e21_V_per_m2": 0.67, "asymmetry": 0.03}, "Se1": {"Vzz_1e21_V_per_m2": -11.9, "asymmetry": 0.52}, "Se2": {"Vzz_1e21_V_per_m2": -11.9, "asymmetry": 0.52}}}, "structure": {"cell": {"a": 6.642, "b": 11.507, "c": 7.579, "beta": 107}, "sites": [["K", "2a", 0, 0, 0], ["K", "4g", 0, 0.3339, 0], ["Cr", "2d", 0, 0.5, 0.5], ["Rh", "4h", 0, 0.1667, 0.5], ["Se", "4i", 0.2211, 0, 0.6748], ["Se", "8j", 0.2269, 0.3314, 0.6749]], "relaxed_in": "r²SCAN", "starting_structure": "a calculated one from the Alexandria database"}, "ground_state": {"method": "r²SCAN", "program": "dft", "energy_above_hull_meV_per_atom": 12, "magnetic_order": "antiferromagnetic"}, "notes_on_the_results": {"notes": ["The remaining notes are on the crystal's structure and ground state.", "Without a U, the gap in r²SCAN of a compound with moments on an open d shell can be several times too narrow."]}, "run_times": {"this_property": ["r²SCAN single point with electric field gradients (24 atoms, 90 k-points, spin-polarised): 31 s on 16 vCPUs (AMD EPYC)."]}}